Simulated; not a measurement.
{"formula": "KAgAl2Br8", "space_group": "P-3", "property": "orbital make-up of the electronic states", "method": {"name": "r²SCAN+rVV10, with Löwdin's projections of the states", "program": "our DFT code", "known_error": "In our tests on 61 crystals, our DFT code and VASP agreed within 0.05 eV on a centre and 1 point on a share nine times in ten, but another choice of orbitals often changes a share by 10 to 60% of itself, and typically moves a centre by 0.1 eV, or by 0.3 for an early metal's d and 0.7 for a metal's p."}, "notes": ["Our DFT code projects the states on free atoms' orbitals, made orthogonal by Löwdin's method, and our own script averages over energy, so counts and shares are approximate.", "A shell's centre is the mean energy of the middle 80% of its filled states, over all its element's atoms, and its marks are the means around their 10% and 90% points. Its count includes its share of the bonds, so a formally empty shell has one too.", "Energies are from the valence-band top, and states are counted down to −12 eV, or −17 for K 3p, Al 3p and Br 4p. A shell may have gaps between its marks, so its centre is a mean and needn't be a level. Weight in a distant band can pull a mark far out, and the centre too.", "The shares of the highest filled and the lowest empty state are means over any states that are degenerate with them. Those within 0.3 eV can differ, since a flatter band nearby can outweigh that state.", "These states are calculated without spin–orbit coupling, which would split Br 4p.", "The remaining notes are on the crystal's structure and ground state.", "r²SCAN+rVV10 puts Cu's and Ag's filled d levels too high, so such a compound's gap is typically 1 to 2 eV too narrow, and can close."], "caution": "Some of these results are doubtful; see the notes after them.", "values": {"filled_shells": {"K 3p": {"electrons_per_atom": 6.0, "centre_eV": -13.02, "lower_mark_eV": -13.0, "upper_mark_eV": -13.0}, "Ag 4d": {"electrons_per_atom": 9.9, "centre_eV": -1.82, "lower_mark_eV": -3.2, "upper_mark_eV": -0.3}, "Al 3p": {"electrons_per_atom": 1.6, "centre_eV": null, "lower_mark_eV": null, "upper_mark_eV": -2.0}, "Br 4p": {"electrons_per_atom": 5.4, "centre_eV": -2.07, "lower_mark_eV": -4.0, "upper_mark_eV": -0.8}}, "shares_within_0.3_eV_of_the_valence_band_top_percent": {"Br 4p": 59, "Ag 4d": 38, "Al 3p": 1, "the rest": 2}, "shares_within_0.3_eV_of_the_conduction_band_bottom_percent": {"Br 4p": 14, "Al 3p": 1, "the rest": 85}, "shares_of_the_highest_filled_state_percent": {"Br 4p": 63, "Ag 4d": 35, "the rest": 1}, "shares_of_the_lowest_empty_state_percent": {"Br 4p": 12, "the rest": 88}}, "structure": {"cell": {"a": 6.654, "c": 9.606}, "sites": [["K", "1a", 0, 0, 0], ["Ag", "1b", 0, 0, 0.5], ["Al", "2d", "1/3", "2/3", 0.2464], ["Br", "2d", "1/3", "2/3", 0.0067], ["Br", "6g", -0.0006, 0.3381, 0.3195]], "relaxed_in": "r²SCAN+rVV10", "starting_structure": "a calculated one from the Alexandria database"}, "ground_state": {"method": "r²SCAN+rVV10", "program": "our DFT code", "energy_above_hull_meV_per_atom": 6, "magnetic_order": "none"}, "notes_on_the_results": {"notes": ["Part of Al 3p lies far down, among the s bands, which pull its lower mark down to −14.4 eV, and can pull its centre too, which comes out at −7.00 eV, so neither is given as a value.", "The highest energy at which K 3p holds most of the states is −12.95 eV, and the next band begins 7.60 eV above that.", "The rest of the states lies in shells that aren't named, such as most elements' outer s, or in no orbital, as between the atoms. At the conduction-band bottom it is so large that the named shells are a poor description. Most metals' empty p shells aren't projected on, so their neighbours' counts and shares take in part of that weight."]}, "run_times": {"this_property": ["Our DFT code, r²SCAN+rVV10 single point with density of states (12 atoms, 75 k-points, 600-point k-mesh for the density of states): 30 s on 16 vCPUs (Intel Xeon)."]}}